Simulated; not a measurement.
{"formula": "Ni12CuGe3", "space_group": "P4/mmm", "property": "magnetocrystalline anisotropy and orbital moments", "method": {"name": "r²SCAN with spin–orbit coupling, in the projected form, by second variation, summed by tetrahedra, without the spins' canting", "program": "dft", "known_error": "On 20 ferromagnetic metals in our tests, given their measured structures and orders, it had the measured easy direction for 16 and the anisotropy constant within a factor of two for 10, but another order can reverse its sign. r²SCAN has no unique form for spins that can tilt. On 60 random magnets with small cells, in the DFT code but with smearing, older PAW data and coarser k-meshes, the spin–orbit part in its multicollinear form, which we trust less, differed from the projected form's by a median of 21%, and had the other sign for 6."}, "notes": ["These values belong to the calculated collinear order, which may well not be the real one, and another order would have others.", "The anisotropy field is 2K/M, the magnetic hardness is √(K/μ₀M²), and the bound on the energy product is for a coercivity as large as that field.", "The anisotropy is for 0 K, and includes the dipolar energy. We haven't tested the orbital moments against measurements.", "An element's sites are numbered as they come in the structure.", "The remaining notes are on the crystal's structure and ground state.", "r²SCAN can give a metal moments that are too large, or that the real one lacks, and can choose the wrong order."], "caution": "The crystal's structure or ground state is in some doubt; see the notes after the results.", "structure": {"cell": {"a": 3.53, "c": 14.079}, "sites": [["Ni", "1a", 0, 0, 0], ["Ni", "1b", 0, 0, 0.5], ["Ni", "2g", 0, 0, 0.2504], ["Ni", "4i", 0, 0.5, 0.1235], ["Ni", "4i", 0, 0.5, 0.3742], ["Cu", "1c", 0.5, 0.5, 0], ["Ge", "1d", 0.5, 0.5, 0.5], ["Ge", "2h", 0.5, 0.5, 0.2461]], "relaxed_in": "r²SCAN", "starting_structure": "a calculated one from the Alexandria database"}, "values": {"anisotropy_constant_MJ_per_m3": 0.079, "anisotropy_energy_meV_per_magnetic_atom": 0.017, "easy_axis": "c", "direction_is_clear_of_the_k_point_error": true, "anisotropy_field_T": 0.89, "magnetic_hardness_parameter": 1.42, "bound_on_the_energy_product_kJ_per_m3": 10, "spin_magnetisation_T": 0.22, "orbital_moments_μB": {"spins along c": {"Ni1": 0.049, "Ni2": 0.003, "Ni3": 0.011, "Ni4": 0.026, "Ni5": 0.014, "Cu": 0.006}, "spins along a": {"Ni1": 0.042, "Ni2": 0.008, "Ni3": 0.018, "Ni4": 0.029, "Ni5": 0.009, "Cu": 0.004}}}, "ground_state": {"method": "r²SCAN", "program": "dft", "energy_above_hull_meV_per_atom": 27, "magnetic_order": "ferromagnetic", "kind_of_order_is_decided_in_this_method": false}, "notes_on_the_results": {"notes": ["Spin–orbit coupling is added to the collinear state by second variation. In r²SCAN the spin moments within atomic spheres are Ni1 0.67, Ni2 0.13, Ni3 0.27, Ni4 0.44, Ni5 0.17, Cu 0.04 μB.", "The easy axis is c. Spins at right angles to it, along a, cost 0.0173 meV per magnetic atom more, so K = 0.079 MJ/m³, to within about 0.027 from the k-points and how they are summed.", "In meV per magnetic atom, the energy along a less that along c is made of +0.0217 from spin–orbit coupling in second variation with smearing, −0.0034 from removing the smearing and −0.0010 from the dipolar fields between the atoms (without a sample's shape). Half the change in each element's spin–orbit energy is Ni +0.0110, Cu +0.0026, Ge +0.0051. That splits what two elements cause together equally between them, and would add up to the first part if second order were exact.", "Orbital moments are means over a site's atoms, projected on orthogonalised (Löwdin) atomic orbitals, in second variation, and positive where parallel to the atom's spin.", "The dipolar part is summed over the spin density of the run without spin–orbit coupling. It leaves out each atom's field on itself, taking an atom to be all the points that lie nearest to it.", "In its projected form, r²SCAN sees the spin density only along the direction that is being tested, so a tilt of the spins away from that direction has no exchange field. Symmetry lets the spins cant when they lie along some of these directions. The projected form leaves out the energy of that canting, which can exceed the whole anisotropy, and reverse its sign.", "The finest k-mesh has 2,904 points. The directions' energies are summed on it by tetrahedra, which have no smearing but converge more slowly with the k-mesh. The density, the spin and orbital moments and the elements' shares have a Gaussian smearing of 0.1 eV. The PAW data and the cutoff, of 528 eV, are the defaults of the DFT code.", "The remaining notes are on the crystal's structure and ground state.", "The magnetic order is undecided, since the lowest states are too close to rank with confidence."]}, "run_times": {"this_property": ["r²SCAN single point (16 atoms, 363 k-points, spin-polarised): 35 s on 8 vCPUs (Intel Xeon).", "NumPy and SciPy, dipolar sum over the spin density: 6 s on 8 vCPUs (Intel Xeon).", "r²SCAN single point with force-theorem magnetic anisotropy, continued from the converged state (16 atoms, 363 k-points, 2,904-point k-mesh for the non-self-consistent bands, spin-polarised): 5.6 min on 8 vCPUs (Intel Xeon).", "Together these used 50 vCPU-minutes."]}}